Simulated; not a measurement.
{"formula": "Sr3YbRhO6", "space_group": "R-3c", "property": "refractive index and optical absorption", "method": {"name": "r²SCAN by independent particles, moved to HSE06's gap, without excitons, local fields, phonons or spin–orbit coupling", "program": "dft", "known_error": "We have no test on compounds of ytterbium, and in our tests on 54 other crystals with direct gaps over 1.2 eV, it missed the refractive index measured below the gap by 3% on average."}, "notes": ["Spin–orbit coupling, which is left out, splits a partly filled f shell, and may change the gap and this spectrum markedly.", "The onsets share the error of HSE06's gap. We have no test on such magnets, and in our tests on 44 magnetic insulators of 3d metals HSE06 missed the measured gap by 0.7 eV on average.", "Coordinates of k are in the reciprocal axes of the conventional cell.", "The remaining notes are on the crystal's structure and ground state.", "r²SCAN binds trivalent Yb too weakly, by about 0.6 eV for each Yb atom beyond its usual error, and divalent YbCl₂ by 0.4, in our tests against measurement. It also puts Yb's filled 4f levels too high, which narrows the gap of a compound of divalent Yb or closes it.", "Beside the open 4f shell of trivalent Ce, Eu or Yb, the gap in r²SCAN usually opens at the 4f levels, and was 4 to 8 times too narrow in our tests on five oxides.", "r²SCAN can choose the wrong magnetic order, or give one to a crystal that really has none."], "caution": "Some of these results are doubtful; see the notes after them.", "structure": {"cell": {"a": 9.757, "c": 11.245}, "sites": [["Sr", "18e", 0.3692, 0, 0.25], ["Yb", "6a", 0, 0, 0.25], ["Rh", "6b", 0, 0, 0], ["O", "36f", 0.0228, 0.1781, 0.387]], "relaxed_in": "r²SCAN", "starting_structure": "a calculated one from the Materials Project"}, "values": {"refractive_index_at_long_wavelengths": 1.99, "electronic_permittivity": 3.97, "refractive_index_at_589_nm": 2.04, "refractive_index_at_589_nm_by_polarisation": {"across c": 1.94, "along c": 2.22}, "birefringence_at_long_wavelengths": 0.219, "birefringence_at_589_nm": 0.274, "abbe_number": 26, "onset_of_direct_absorption_at_1_per_μm_eV": 3.64, "onset_above_band_gap_eV": 0.01, "onset_of_direct_absorption_at_10_per_μm_eV": 3.82, "direct_absorption_at_589_nm_per_μm": 0, "efficiency_of_an_ideal_solar_cell_0.5_μm_thick_by_direct_absorption_percent": 0.7}, "ground_state": {"method": "r²SCAN", "program": "dft", "energy_above_hull_meV_per_atom": 0, "magnetic_order": "antiferromagnetic"}, "notes_on_the_results": {"notes": ["The shift to HSE06's gap, of 3.03 eV, is probably set by d or f levels. It would then be false for the other transitions, and this spectrum far from the real one.", "Every transition is moved up by 3.03 eV, which makes the least direct gap 3.64 eV, as in HSE06. That is also its band gap, to within 0.02 eV.", "The transition across r²SCAN's least direct gap, at a point near k = (0, 0.61, 0.68), is forbidden or nearly so: its Kane energy 2|p|²/m is under 0.01 eV. No transition at that point up to 3.0 eV higher has a mean Kane energy of 1 eV.", "Up to 11 eV, the mean ε₂, smoothed, has peaks of 3.0 at 3.9 eV, 1.2 at 6.1 eV, 5.8 at 7.9 eV and 5.4 at 9.5 eV.", "The shift exceeds the gap that it corrects, so the strength of the absorption near the edge is uncertain. Where that absorption is strong, the index is uncertain too, even at long wavelengths. In a magnet one shift for all transitions is crude, and those within an ion's own shell, which colour many such crystals, are missing. r²SCAN misplaces the f levels of Yb, so the transitions from or to them are unreliable."]}, "run_times": {"this_property": ["HSE06 single point with band energies (22 atoms, 3×3×3 k-mesh, bands at 6 k-points, spin-polarised): 5.2 min on 16 vCPUs (AMD EPYC).", "r²SCAN single point with independent-particle optics, 2 runs (22 atoms, 128 k-points, spin-polarised): 2.7 min (1 k-point for the optics, 79 empty bands) and 18 min (117 empty bands) on 16 vCPUs (AMD EPYC).", "Together these used 6.9 vCPU-hours."]}}